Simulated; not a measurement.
{"formula": "UCoAl4", "space_group": "P-62m", "property": "electric field gradients and quadrupole couplings", "method": {"name": "r²SCAN", "program": "dft", "known_error": "In our tests on 74 crystals, none a known magnet or with a U, 83 quadrupole couplings lay typically 10% from the measured ones, but small ones can be far off, and in four salts with nearly degenerate d orbitals Fe's Mössbauer splittings were mostly 1.6 to 3 times too large."}, "notes": ["The gradients are for atoms at rest. Vzz is the tensor's principal value of largest size. A coupling is the size of eQVzz/h, for the isotope's tabulated quadrupole moment Q (Stone, IAEA, INDC(NDS)-0833, 2021). A site's number counts its element's sites in the structure's order.", "Spin–orbit coupling is left out, which can move the gradients at and beside U. In our tests it moved some heavy elements' by next to nothing, and Bi's in Bi₂Se₃ by over half.", "The gradients are those of the magnetic state, whose order, uneven filling of the orbitals or slight distortion can give a site a gradient or an asymmetry that the structure's symmetry forbids. Where it makes a site's atoms differ, the largest is given. An NQR line leaves out the hyperfine field of that order, which would split it.", "The remaining notes are on the crystal's structure and ground state.", "r²SCAN puts the magnetic metals Cr, Fe and Co too low in energy beside many of their compounds, so one that has been made can seem unstable, most of all where that element is among its competing phases.", "A partly filled 5f shell has several states in r²SCAN, and a calculation can end in one that is up to 0.1 eV per atom above the lowest, with another gap and another ranking of the magnetic orders. In our tests, r²SCAN's volumes for metals with moments on uranium ran from 4% too small to 7% too large.", "DFT can miss strong correlation in the 5f bands of uranium, so the real states at the Fermi level may be quite different.", "r²SCAN can give a metal moments that are too large, or that the real one lacks, and can choose the wrong order."], "caution": "Some of these results are doubtful; see the notes after them.", "values": {"sites": {"U": {"Vzz_1e21_V_per_m2": null}, "Co1": {"Vzz_1e21_V_per_m2": -0.27, "asymmetry": 0.0, "isotope": "59Co", "quadrupole_coupling_size_MHz": 2.75, "highest_NQR_line_MHz": 0.589}, "Co2": {"Vzz_1e21_V_per_m2": -1.12, "asymmetry": 0.0, "isotope": "59Co", "quadrupole_coupling_size_MHz": 11.4, "highest_NQR_line_MHz": 2.43}, "Al1": {"Vzz_1e21_V_per_m2": -2.74, "asymmetry": 0.37, "Vzz_axis": "at right angles to c (towards a neighbouring Co)", "isotope": "27Al", "quadrupole_coupling_size_MHz": 9.72, "highest_NQR_line_MHz": 2.84}, "Al2": {"Vzz_1e21_V_per_m2": 1.89, "asymmetry": 0.39, "Vzz_axis": "at right angles to c", "isotope": "27Al", "quadrupole_coupling_size_MHz": 6.68, "highest_NQR_line_MHz": 1.95}, "Al3": {"Vzz_1e21_V_per_m2": 1.38, "asymmetry": 0.66, "Vzz_axis": "at right angles to c", "isotope": "27Al", "quadrupole_coupling_size_MHz": 4.89, "highest_NQR_line_MHz": 1.37}}}, "structure": {"cell": {"a": 9.13, "c": 4.103}, "sites": [["U", "3f", 0.4062, 0, 0], ["Co", "1a", 0, 0, 0], ["Co", "2c", "1/3", "2/3", 0], ["Al", "3f", 0.7446, 0, 0], ["Al", "3g", 0.1663, 0, 0.5], ["Al", "6k", 0.1845, 0.7039, 0.5]], "relaxed_in": "r²SCAN", "starting_structure": "a measured one from the Crystallography Open Database"}, "ground_state": {"method": "r²SCAN", "program": "dft", "energy_above_hull_meV_per_atom": 25, "magnetic_order": "antiferromagnetic"}, "notes_on_the_results": {"notes": ["In 10²¹ V/m², Vzz comes out as −10.3 (asymmetry 0.23) at U. That isn't given as a value, since the f shell may be partly filled, and this calculation can't be relied on for which of its orbitals are filled.", "By Löwdin's projections, Al1's p orbital along the axis of Vzz holds 0.76 electrons, and the two across it 0.64 each on average; Al2's p orbital along the axis of Vzz holds 0.66 electrons, and the two across it 0.76 each on average; Al3's p orbital along the axis of Vzz holds 0.67 electrons, and the two across it 0.75 each on average. These counts move charge from anions to cations, so they compare only between sites with like neighbours, and to about 0.03 electron. In our tests an imbalance of under 0.2 electron followed the gradient poorly.", "At Co1 and Co2, a coarser mesh of k-points may change the gradient by up to a quarter, or by 0.04 × 10²¹ V/m² where it is small.", "The remaining notes are on the crystal's structure and ground state.", "The ground state's moments on uranium are the spins alone, without the orbital moments that spin–orbit coupling brings. The real moments on uranium, and their order, may be quite different, and in many such metals they vanish."]}, "run_times": {"this_property": ["r²SCAN single point with electric field gradients, 2 runs (36 atoms, spin-polarised): 80 s (5×5×5 k-mesh) and 3.1 min (252 k-points) on 16 vCPUs (AMD EPYC).", "r²SCAN single point (36 atoms, 6×6×6 k-mesh, spin-polarised): 2.5 min on 16 vCPUs (AMD EPYC).", "Together these used 1.9 vCPU-hours."]}}